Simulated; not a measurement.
{"formula": "Nb2Ga3", "space_group": "P4/m", "property": "optical response and colour of a metal", "method": {"name": "r²SCAN", "program": "dft", "known_error": "In our tests on 21 metals, its reflectance near 633 nm missed the measured one by 4 percentage points in the median, but by 19 to 28 in copper, TiN and AuAl₂, and in an earlier test by 38 in VN."}, "notes": ["The spectrum is that of independent particles, without local fields or spin–orbit coupling. The free electrons' damping isn't calculated, but taken as 0.1 eV. The transitions between bands are smeared by 0.1 eV, and their lifetimes, which would smooth peaks and dips, are left out.", "A reflectance is a flat surface's at normal incidence, and the colour is that of its mirror reflection in daylight. They and ε are means over polarisations. The film is free-standing and has that mean ε, and the sunlight is AM1.5G. The sphere is far smaller than the wavelength, and a value for a range is a mean over photon energy.", "The lowest plasmon is taken as the first energy at which ε₁ rises through zero with an ε₂ under 2, or under 5 if that zero is sharp. The strongest peak of energy loss can lie far higher. Over 8 eV ε₁ often grazes zero, so the plasmon can be many eV wide, and another zero could have counted. Its energy hasn't been tested against measurement."], "caution": "The crystal's structure or ground state is in some doubt; see the notes after the results.", "values": {"unscreened_plasma_energy_of_free_electrons_eV": 3.37, "least_unscreened_plasma_energy_over_polarisations_eV": 3.29, "polarisation_of_plasmon_and_onset": "none, as they are those of the mean ε", "lowest_plasmon_eV": 17.94, "interband_onset_eV": null, "reflectance_percent": {"450 nm": 46, "550 nm": 50, "633 nm": 53, "650 nm": 53}, "permittivity_at_633_nm": {"ε1": 1.9, "ε2": 21}, "interband_ε2": {"0.5 eV": 63, "0.75 eV": 35, "1 eV": 33, "1.25 eV": 29, "1.5 eV": 29, "2 eV": 20, "3 eV": 16, "5 eV": 13}, "colour_CIELAB": {"L*": 76, "a*": 1, "b*": 4, "C*": 4}, "sunlight_absorbed_by_an_opaque_piece_percent": 44, "daylight_through_a_10_nm_film_percent": 24, "width_of_hyperbolic_range_eV": 0.0, "absorption_of_a_small_sphere_in_water_um2_per_um3": {"400 to 700 nm": 13, "700 to 1350 nm": 4.9}, "mean_interband_ε2_from_800_to_2500_nm": 34}, "structure": {"cell": {"a": 6.386, "c": 3.98}, "sites": [["Nb", "4j", 0.1973, 0.3624, 0], ["Ga", "1a", 0, 0, 0], ["Ga", "1d", 0.5, 0.5, 0.5], ["Ga", "4k", 0.1024, 0.6763, 0.5]], "relaxed_in": "r²SCAN", "starting_structure": "a calculated one from the Alexandria database"}, "ground_state": {"method": "r²SCAN", "program": "dft", "energy_above_hull_meV_per_atom": 65, "magnetic_order": "none"}, "notes_on_the_results": {"notes": ["The free electrons' plasma energy is 3.37 eV (3.3 across c and 3.5 along c). The mean ε₁ first rises through zero at 0.96 eV, but with an ε₂ of 34 that is too damped to count as a plasmon. The lowest zero that is sharp, or has little loss, is the plasmon at 17.94 eV.", "The mean ε₂ of the transitions between bands is already over 1 at 0.3 eV, the lowest energy that is looked at, so no onset is given. A clear window, in which it stays under 1 just above the plasmon, is looked for only where the plasmon lies under 5 eV.", "At 633 nm, depending on the polarisation, it reflects 54% across c and 51% along c, a contrast of 4 points by the unrounded values.", "The absorption of a small sphere of it in water has no strong, clear peak between 0.5 and 5 eV, but rises to 39 μm² per μm³ by 5 eV. The sphere's plasmon needs ε₁ near −3.5 and a small ε₂.", "From 1.47 eV to 1.93 eV, ε₁ is negative for one polarisation and positive for another, and that is the widest of several such stretches. But to count as hyperbolic it has to be larger in size than ε₂ in both, and no such range is 0.05 eV wide. Within that stretch it comes nearest at 1.74 eV, where ε is 2.9 + 24i across c and −2.4 + 20i along c.", "The remaining notes are on the crystal's structure and ground state.", "Another structure of this formula, one from Alexandria in space group Fdd2, lies 25 meV per atom below the crystal."]}, "run_times": {"this_property": ["r²SCAN single point with independent-particle optics (10 atoms, 350 k-points, 175-point k-mesh for the optics, 135 bands, k·p interpolation between the k-points): 76 s on 4 vCPUs (AMD EPYC)."]}}